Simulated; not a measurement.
{"formula": "La2Cu2In", "space_group": "P4/mbm", "property": "surface energy and work function", "of": {"face": "(1 0 0)", "termination": "half a plane of In, with Cu at 0.90 Å beneath it as cut"}, "method": {"name": "r²SCAN on a slab", "program": "dft", "known_error": "In our r²SCAN tests, work functions were 0.2 eV too low on average and up to 0.7 (37 faces of 16 crystals), and five elements' mean surface energies within 21% of measurement; compounds' are untested."}, "notes": ["The surface stress is rough: in our test on one face of a metal, it went from 0.8 to 1.9 N/m with the mesh and the thickness.", "The cut leaves half of one plane on each side, and a face that ends in a whole plane can have very different values.", "The cut breaks 12.9 La–Cu (3.08 Å), 12.9 La–In (3.49 Å), 6.5 Cu–In (3.15 Å) and 3.2 Cu–Cu (2.55 Å) bonds per nm², for the two new faces together.", "The slab is bare and stoichiometric. A learned potential (PET-OMat) chose its cut and starting positions, from which r²SCAN relaxed it. A reconstruction may have been missed, and no other thickness was tried."], "values": {"surface_energy_J_per_m2": 1.17, "work_function_eV": 3.71, "tensile_surface_stress_averaged_over_directions_N_per_m": 0.7, "outer_atoms_move_out_from_slab_middle_A": {"In": -0.31}}, "structure": {"cell": {"a": 7.837, "c": 3.953}, "sites": [["La", "4g", 0.1787, 0.6787, 0], ["Cu", "4h", 0.3847, 0.8847, 0.5], ["In", "2b", 0, 0, 0.5]], "relaxed_in": "r²SCAN", "starting_structure": "a measured one from the Crystallography Open Database", "slab": {"atoms": 40, "thickness_A": 15.7, "surface_cell": {"a": 3.95, "b": 15.67, "gamma": 90.0}}}, "ground_state": {"method": "r²SCAN", "program": "dft", "energy_above_hull_meV_per_atom": 7, "magnetic_order": "none"}, "notes_on_the_results": {"notes": ["Another cut of this face gives 1.16 J/m²."]}, "run_times": {"this_property": ["The learned potential PET-OMat, first guess at the structure, which DFT may not use (10 atoms): 10 s on 4 vCPUs (AMD EPYC).", "The learned potential PET-OMat, screening and relaxations of candidate slabs, 3 runs (at most 112 atoms): from 31 s (1 face) to 4.1 min (11 faces) on 16 vCPUs, summing to 5.4 min.", "r²SCAN relaxation in a fixed cell, 5 runs (cell with vacuum): from 46 s (20 atoms, 50 k-points, 5 steps) to 1.8 min (40 atoms, 30 k-points, 6 steps) on 16 vCPUs (AMD EPYC), summing to 6.7 min.", "r²SCAN single point, 9 runs: from 20 s (10 atoms, 882 k-points) to 75 s (40 atoms, 56 k-points, cell with vacuum) on 16 vCPUs (AMD EPYC), summing to 6.9 min.", "Together these used 5.1 vCPU-hours.", "These runs were for 5 cuts of its faces together."]}}